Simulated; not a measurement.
{"formula": "ScAg2Zn10", "space_group": "Fmmm", "property": "electric field gradients and quadrupole couplings", "method": {"name": "r²SCAN", "program": "dft", "known_error": "In our tests on 74 crystals, 83 quadrupole couplings of various elements lay typically 10% from the measured ones, and within 25% four times in five, though small ones can be far off."}, "notes": ["The gradients are for atoms at rest. Vzz is the tensor's principal value of largest size. A coupling is the size of eQVzz/h, for the isotope's tabulated quadrupole moment Q (Stone, IAEA, INDC(NDS)-0833, 2021). A site's number counts its element's sites in the structure's order."], "caution": "Some of these results are doubtful; see the notes after them.", "structure": {"cell": {"a": 5.274, "b": 12.177, "c": 12.589}, "sites": [["Sc", "4a", 0, 0, 0], ["Ag", "8d", 0.25, 0, 0.25], ["Zn", "8e", 0.25, 0.25, 0], ["Zn", "16m", 0, 0.1073, 0.3971], ["Zn", "16m", 0, 0.1797, 0.1726]], "relaxed_in": "r²SCAN", "starting_structure": "a calculated one from the Alexandria database"}, "values": {"sites": {"Sc": {"Vzz_1e21_V_per_m2": 0.62, "asymmetry": 0.04, "Vzz_axis": "along a", "isotope": "45Sc", "quadrupole_coupling_size_MHz": 3.29, "highest_NQR_line_MHz": 0.704}, "Ag": {"Vzz_1e21_V_per_m2": 5.39, "asymmetry": 0.68}, "Zn1": {"Vzz_1e21_V_per_m2": -2.08, "asymmetry": 0.14, "isotope": "67Zn", "quadrupole_coupling_size_MHz": 6.13, "highest_NQR_line_MHz": 1.83}, "Zn2": {"Vzz_1e21_V_per_m2": -2.48, "asymmetry": 0.83, "isotope": "67Zn", "quadrupole_coupling_size_MHz": 7.31, "highest_NQR_line_MHz": 1.99}, "Zn3": {"Vzz_1e21_V_per_m2": 3.21, "asymmetry": 0.28, "isotope": "67Zn", "quadrupole_coupling_size_MHz": 9.46, "highest_NQR_line_MHz": 2.79}}}, "ground_state": {"method": "r²SCAN", "program": "dft", "energy_above_hull_meV_per_atom": 61, "magnetic_order": "none"}, "notes_on_the_results": {"notes": ["At Ag, Zn1, Zn2 and Zn3, a coarser mesh of k-points may change the gradient by up to a quarter, or by 0.04 × 10²¹ V/m² where it is small.", "Where the asymmetry is near 1, Vzz's sign and axis say little."]}, "run_times": {"this_property": ["r²SCAN single point with electric field gradients, 2 runs (13 atoms): 16 s (500 k-points) and 25 s (900 k-points) on 16 vCPUs."]}}